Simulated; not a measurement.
{"formula": "MgMnInO4", "space_group": "P4_122", "property": "phonon spectrum", "method": {"name": "harmonic phonons by finite displacements in r²SCAN+U", "program": "The DFT code for the forces and phonopy 4.13 for the interpolation, with our own scripts for the force constants and sums", "known_error": "In our tests of r²SCAN on magnetic insulators, mostly with a U, the highest optical frequency at Γ, without any longitudinal shift, was typically 1% from the measured one and at worst 35% (17 crystals), and the entropy, which lacks the spins' part, up to 22% too low (4)."}, "notes": ["The force constants are from frozen waves at 6 distinct wavevectors, on a superlattice that is at least 11 Å across.", "The LO–TO splitting is from Born charges and ε∞ found by perturbation theory with PBEsol+U, on the crystal as relaxed in PBEsol+U, with a U of 3.9 eV on Mn, so the longitudinal modes and the highest frequency are less sure than the rest.", "The sums over the modes are given whether or not the crystal survives to each temperature, and leave out anharmonicity, thermal expansion and the spins' part.", "An instability between the calculated wavevectors could be missed, as could a weak one to a uniform strain.", "The Debye temperature is that of a Debye spectrum with the same mean frequency, and can lie far from the usual one, which rests on the sound waves.", "The dispersion's lines are in the reciprocal axes of the conventional cell, and run from Γ up to the wave that doubles the primitive cell. A point with * is interpolated, which is least sure for the lowest branches, and can make a real mode imaginary. At ζ = 0 the longitudinal modes have their shift for that direction.", "The remaining notes are on the crystal's structure and ground state.", "In our tests on oxides, the gap in r²SCAN with a U missed measured ones by 0.5 eV on average, and was about as often too wide as too narrow.", "r²SCAN+U can choose the wrong magnetic order, or give one to a crystal that really has none."], "structure": {"cell": {"a": 5.961, "c": 9.115}, "sites": [["Mg", "4a", 0, 0.2462, 0], ["Mn", "4b", 0.5, 0.2441, 0], ["In", "4c", 0.2564, 0.2564, 0.375], ["O", "8d", 0.0208, 0.2599, 0.7621], ["O", "8d", 0.2606, 0.4674, 0.9911]], "relaxed_in": "r²SCAN+U (U = 1.7 eV on Mn)", "starting_structure": "a calculated one from the Open Quantum Materials Database"}, "values": {"has_imaginary_modes": false, "highest_frequency_cm-1": 699, "optical_frequencies_at_gamma_cm-1": [99, 100, 117, 118, 143, 143, 144, 146, 146, 146, 148, 153, 153, 177, 179, 179, 226, 228, 228, 230, 236, 264, 264, 270, 271, 271, 277, 277, 279, 296, 300, 300, 306, 309, 315, 315, 316, 317, 321, 367, 367, 390, 392, 394, 394, 407, 410, 410, 418, 422, 437, 460, 460, 465, 467, 470, 470, 474, 474, 485, 485, 493, 494, 518, 525, 526, 530, 552, 552, 574, 581, 582, 582, 591, 622, 654, 654, 672, 675, 675, 694], "frequencies_at_zone_boundary_cm-1": {"Z": [66, 66, 67, 67, 104, 104, 127, 127, 127, 127, 149, 149, 153, 153, 153, 153, 186, 186, 197, 197, 205, 205, 246, 246, 260, 260, 273, 273, 282, 282, 288, 288, 294, 294, 301, 301, 315, 315, 320, 320, 330, 330, 392, 392, 395, 395, 400, 400, 400, 400, 409, 409, 447, 447, 462, 462, 463, 463, 483, 483, 484, 484, 486, 486, 493, 493, 501, 501, 545, 545, 546, 546, 578, 578, 582, 582, 642, 642, 649, 649, 666, 666, 691, 691], "X": [69, 70, 99, 103, 108, 114, 119, 121, 121, 132, 143, 145, 153, 160, 184, 190, 192, 202, 210, 211, 221, 224, 228, 234, 258, 270, 275, 277, 278, 282, 285, 298, 299, 299, 322, 323, 335, 336, 340, 344, 347, 354, 354, 365, 371, 376, 376, 379, 385, 394, 407, 415, 419, 424, 437, 439, 446, 449, 457, 458, 481, 485, 501, 503, 512, 519, 537, 538, 540, 549, 565, 566, 568, 569, 593, 606, 616, 618, 662, 671, 671, 685, 698, 699], "R": [85, 85, 89, 89, 96, 96, 105, 105, 132, 132, 148, 148, 167, 167, 179, 179, 190, 190, 224, 224, 244, 244, 245, 245, 250, 250, 256, 256, 283, 283, 296, 296, 300, 300, 323, 323, 327, 327, 342, 342, 349, 349, 358, 358, 375, 375, 382, 382, 390, 390, 418, 418, 422, 422, 429, 429, 448, 448, 457, 457, 484, 484, 499, 499, 517, 517, 533, 533, 546, 546, 566, 566, 573, 573, 589, 589, 641, 641, 645, 645, 680, 680, 699, 699], "M": [101, 108, 108, 113, 115, 116, 116, 119, 142, 148, 148, 152, 168, 179, 179, 191, 210, 220, 220, 235, 236, 247, 249, 252, 252, 257, 257, 269, 272, 272, 276, 285, 302, 320, 320, 322, 327, 339, 340, 340, 350, 350, 353, 354, 378, 395, 395, 406, 406, 406, 409, 411, 417, 417, 418, 423, 429, 441, 441, 445, 494, 510, 510, 512, 536, 537, 537, 546, 547, 562, 562, 572, 572, 583, 583, 608, 624, 644, 644, 654, 655, 672, 672, 693], "A": [108, 108, 112, 112, 114, 114, 116, 116, 146, 146, 147, 147, 182, 182, 200, 200, 203, 203, 211, 211, 237, 237, 241, 241, 266, 266, 273, 273, 274, 274, 281, 281, 320, 320, 320, 320, 330, 330, 337, 337, 347, 347, 347, 347, 385, 385, 403, 403, 404, 404, 411, 411, 418, 418, 423, 423, 437, 437, 445, 445, 496, 496, 516, 516, 536, 536, 538, 538, 552, 552, 571, 571, 576, 576, 594, 594, 645, 645, 649, 649, 652, 652, 688, 688]}, "dispersion_cm-1": {"(ζ, 0, 0)": {"ζ = 0": [0, 0, 0, 99, 100, 117, 117, 143, 143, 144, 145, 146, 147, 153, 153, 157, 177, 179, 180, 226, 228, 229, 230, 236, 264, 264, 270, 271, 271, 277, 277, 279, 296, 300, 303, 306, 309, 315, 316, 316, 317, 321, 367, 367, 390, 392, 394, 394, 407, 410, 410, 418, 422, 437, 460, 465, 467, 470, 470, 474, 474, 480, 485, 493, 494, 518, 523, 525, 526, 530, 552, 552, 574, 581, 582, 591, 622, 650, 654, 672, 674, 675, 693, 694], "ζ = 1/4*": [32, 53, 96, 102, 104, 108, 123, 132, 133, 134, 140, 144, 146, 159, 176, 181, 183, 187, 194, 216, 221, 223, 227, 243, 250, 260, 261, 273, 280, 284, 288, 291, 298, 305, 311, 315, 316, 323, 328, 335, 337, 345, 360, 370, 378, 381, 384, 388, 390, 396, 403, 418, 426, 432, 439, 456, 457, 460, 462, 472, 476, 480, 493, 497, 509, 515, 528, 533, 534, 544, 551, 570, 572, 575, 585, 590, 619, 641, 663, 667, 673, 677, 695, 697], "ζ = 1/2": [69, 70, 99, 103, 108, 114, 119, 121, 121, 132, 143, 145, 153, 160, 184, 190, 192, 202, 210, 211, 221, 224, 228, 234, 258, 270, 275, 277, 278, 282, 285, 298, 299, 299, 322, 323, 335, 336, 340, 344, 347, 354, 354, 365, 371, 376, 376, 379, 385, 394, 407, 415, 419, 424, 437, 439, 446, 449, 457, 458, 481, 485, 501, 503, 512, 519, 537, 538, 540, 549, 565, 566, 568, 569, 593, 606, 616, 618, 662, 671, 671, 685, 698, 699]}, "(ζ, ζ, 0)": {"ζ = 0": [0, 0, 0, 99, 100, 117, 117, 143, 143, 144, 145, 146, 147, 153, 153, 157, 177, 179, 180, 226, 228, 229, 230, 236, 264, 264, 270, 271, 271, 277, 277, 279, 296, 300, 303, 306, 309, 315, 316, 316, 317, 321, 367, 367, 390, 392, 394, 394, 407, 410, 410, 418, 422, 437, 460, 465, 467, 470, 470, 474, 474, 480, 485, 493, 494, 518, 523, 525, 526, 530, 552, 552, 574, 581, 582, 591, 622, 650, 654, 672, 674, 675, 693, 694], "ζ = 1/4*": [71, 82, 104, 105, 116, 119, 119, 119, 127, 134, 145, 146, 171, 175, 178, 184, 189, 192, 195, 209, 209, 226, 242, 246, 251, 253, 257, 273, 275, 279, 288, 296, 299, 317, 320, 322, 328, 332, 336, 342, 342, 361, 367, 370, 374, 375, 379, 383, 387, 396, 399, 404, 422, 428, 431, 441, 450, 460, 463, 471, 480, 495, 496, 499, 512, 525, 529, 538, 543, 548, 553, 576, 578, 578, 587, 587, 617, 649, 653, 663, 674, 675, 684, 696], "ζ = 1/2": [101, 108, 108, 113, 115, 116, 116, 119, 142, 148, 148, 152, 168, 179, 179, 191, 210, 220, 220, 235, 236, 247, 249, 252, 252, 257, 257, 269, 272, 272, 276, 285, 302, 320, 320, 322, 327, 339, 340, 340, 350, 350, 353, 354, 378, 395, 395, 406, 406, 406, 409, 411, 417, 417, 418, 423, 429, 441, 441, 445, 494, 510, 510, 512, 536, 537, 537, 546, 547, 562, 562, 572, 572, 583, 583, 608, 624, 644, 644, 654, 655, 672, 672, 693]}, "(0, 0, ζ)": {"ζ = 0": [0, 0, 0, 99, 100, 117, 118, 143, 143, 144, 145, 145, 146, 147, 153, 153, 179, 179, 179, 226, 228, 228, 230, 236, 264, 264, 270, 271, 271, 277, 277, 280, 296, 300, 300, 306, 312, 315, 315, 317, 321, 367, 367, 390, 392, 394, 394, 397, 407, 410, 410, 418, 437, 460, 460, 463, 465, 470, 470, 474, 474, 478, 485, 485, 493, 494, 518, 525, 526, 530, 552, 552, 574, 581, 582, 582, 622, 641, 654, 654, 672, 675, 675, 694], "ζ = 1/4*": [35, 35, 55, 90, 90, 120, 121, 135, 136, 139, 145, 149, 150, 150, 151, 154, 181, 183, 183, 206, 215, 224, 235, 249, 259, 263, 269, 275, 277, 279, 282, 284, 295, 297, 302, 304, 314, 316, 317, 318, 321, 348, 383, 391, 391, 394, 397, 400, 405, 407, 408, 416, 440, 458, 460, 461, 463, 464, 476, 480, 480, 482, 482, 490, 491, 493, 508, 513, 537, 538, 550, 551, 575, 580, 581, 582, 627, 644, 652, 656, 663, 670, 685, 693], "ζ = 1/2": [66, 66, 67, 67, 104, 104, 127, 127, 127, 127, 149, 149, 153, 153, 153, 153, 186, 186, 197, 197, 205, 205, 246, 246, 260, 260, 273, 273, 282, 282, 288, 288, 294, 294, 301, 301, 315, 315, 320, 320, 330, 330, 392, 392, 395, 395, 400, 400, 400, 400, 409, 409, 447, 447, 462, 462, 463, 463, 483, 483, 484, 484, 486, 486, 493, 493, 501, 501, 545, 545, 546, 546, 578, 578, 582, 582, 642, 642, 649, 649, 666, 666, 691, 691]}}, "density_of_states": {"bin_width_cm-1": 40, "percent_of_modes": [0, 1, 7, 7, 6, 6, 7, 7, 9, 8, 7, 6, 6, 6, 6, 2, 5, 3]}, "mean_frequency_cm-1": 364, "mean_frequency_by_element_cm-1": {"Mg": 333, "Mn": 283, "In": 169, "O": 441}, "debye_temperature_of_the_mean_frequency_K": 699, "widest_gap_cm-1": 0, "zero_point_energy_meV_per_atom": 67.7, "vibrational_free_energy_meV_per_atom": {"50 K": 68, "100 K": 67, "200 K": 59, "298 K": 44, "600 K": -37, "1000 K": -200}, "vibrational_entropy_J_per_K_mol_atoms": {"50 K": 0.8, "100 K": 3.7, "200 K": 11.0, "298 K": 17.8, "600 K": 32.7, "1000 K": 44.9}, "isochoric_heat_capacity_J_per_K_mol_atoms": {"50 K": 2.1, "100 K": 6.7, "200 K": 14.7, "298 K": 19.0, "600 K": 23.1, "1000 K": 24.3}, "isochoric_specific_heat_at_298_K_J_per_g_K": 0.515, "mean_on_site_force_constant_N_per_m": {"Mg": 178, "Mn": 318, "In": 284, "O": 205}, "rms_displacement_along_one_axis_at_298_K_Å": {"Mg": 0.075, "Mn": 0.064, "In": 0.068, "O": 0.076}, "rms_displacement_along_one_axis_at_0_K_Å": {"Mg": 0.05, "Mn": 0.037, "In": 0.034, "O": 0.054}, "rms_displacement_by_axis_at_298_K_Å": {"Mg": {"c": 0.084, "perpendicular to c": 0.071}, "Mn": {"c": 0.069, "perpendicular to c": 0.062}, "In": {"c": 0.068, "perpendicular to c": 0.068}, "O": {"c": 0.08, "perpendicular to c": 0.074}}}, "ground_state": {"method": "r²SCAN+U", "program": "dft", "energy_above_hull_meV_per_atom": 35, "magnetic_order": "antiferromagnetic"}, "notes_on_the_results": {"notes": ["The optical frequencies at Γ are without the shift of the longitudinal modes, which takes none above the highest.", "The zone's boundary is listed only where a wave doubles the cell. The softest mode there has 52% of its kinetic energy on In, 21% on O and 20% on Mn, and moves the atoms mostly perpendicular to c. In moves furthest.", "The spectrum has no gap wider than 6 cm⁻¹.", "The forces are those of its calculated antiferromagnetic order at 0 K."]}, "run_times": {"this_property": ["r²SCAN+U single point, 102 runs (spin-polarised): from 22 s (56 atoms, 32 k-points) to 5.3 min (112 atoms, 16 k-points) on 16 vCPUs, summing to 3.0 h.", "PBEsol+U single point, 3 runs (56 atoms, spin-polarised): from 9 s to 21 s (both of those: 3×3×3 k-mesh) on 16 vCPUs, summing to 46 s.", "PBEsol+U search for the lowest filling of the orbitals (56 atoms, 4 k-points, spin-polarised, light settings): 26 s on 4 vCPUs (Intel Xeon).", "PBEsol+U relaxation (56 atoms, 3×3×3 k-mesh, spin-polarised, 4 steps): 28 s on 16 vCPUs (Intel Xeon).", "PBEsol+U single point with band energies, 2 runs (56 atoms, 64 k-points, spin-polarised): 33 s (bands at 23 k-points) and 92 s (bands at 52 k-points) on 16 vCPUs.", "PBEsol+U DFPT permittivity and Born charges with their ground state (56 atoms, 36 k-points, further k-points of its own for the field's response, spin-polarised): 62 s on 16 vCPUs (AMD EPYC).", "phonopy, phonon spectrum and thermal properties from given force constants (28 atoms): 5 s on 4 vCPUs (AMD EPYC).", "phonopy, phonon density of states from given force constants (28 atoms): 3 s on 4 vCPUs (AMD EPYC).", "phonopy, phonon dispersion from given force constants (28 atoms): 3 s on 4 vCPUs (AMD EPYC).", "Together these used 49 vCPU-hours."]}}